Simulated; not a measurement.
{"formula": "NaFe3Br9", "space_group": "Cc", "property": "magnetic ordering temperature, exchange couplings and magnons", "method": {"name": "r²SCAN+U+rVV10 (U = 2.5 eV on Fe) fit to collinear orders' energies, with a classical Monte Carlo", "program": "The DFT code and UppASD 6.0.2", "known_error": "On oxides and fluorides with a U it was mostly too low, and came within a quarter of the measured ordering temperature for 7 of 9 in our first test but only 1 of 11 in a second, where it gave 0.1 to 2 times the measured one, and it was far too high for a ferromagnetic iodide."}, "notes": ["These values belong to the calculated collinear order, which may well not be the real one, and another order would have others.", "The couplings are from the energies of collinear orders, with the relaxed crystal held. 22 runs were made, in cells of up to 52 atoms. The k-meshes have 8 to 16 points.", "The Curie–Weiss temperature is much rougher than an ordering temperature, and can have the wrong sign where couplings compete.", "A coupling's neighbours are the number of such pairs that an atom of its first site has, on average.", "With a U the couplings and magnons may still be too strong. Classical spins order too low, which can hide that in the temperature.", "An element's sites are numbered as they come in the structure.", "The remaining notes are on the crystal's structure and ground state.", "In our tests on five chlorides and bromides, the gap in r²SCAN with a U was up to 1.5 eV too narrow.", "r²SCAN+U+rVV10 can choose the wrong magnetic order, or give one to a crystal that really has none."], "caution": "Some of these results are doubtful; see the notes after them.", "values": {"neel_temperature_K": null, "mean_field_temperature_K": null, "curie_weiss_temperature_K": -148, "model_keeps_the_order": null, "magnon_bandwidth_meV": null, "mean_spins_with_what_they_induce_μB": {"Fe1": 5.0, "Fe2": 5.0, "Fe3": 4.0}, "chief_couplings": [{"pair": "Fe1–Fe2", "distance_Å": 3.97, "neighbours": 1, "spins": "opposed", "J_meV": -26.0}, {"pair": "Fe1–Fe3", "distance_Å": 4.01, "neighbours": 1, "spins": "opposed", "J_meV": -10.7}, {"pair": "Fe1–Fe3", "distance_Å": 6.03, "neighbours": 1, "spins": "parallel", "J_meV": -1.0}, {"pair": "Fe2–Fe3", "distance_Å": 4.03, "neighbours": 1, "spins": "opposed", "J_meV": -16.8}, {"pair": "Fe1–Fe1", "distance_Å": 6.88, "neighbours": 2, "spins": "opposed", "J_meV": -1.5}]}, "structure": {"cell": {"a": 18.211, "b": 9.562, "c": 13.49, "beta": 133.69}, "sites": [["Na", "4a", 0, 0.1832, 0], ["Fe", "4a", 0.0965, 0.4301, 0.7803], ["Fe", "4a", 0.2129, 0.1125, 0.7371], ["Fe", "4a", 0.3225, 0.4033, 0.6511], ["Br", "4a", -0.011, 0.2907, 0.7736], ["Br", "4a", 0.0215, 0.5097, 0.5652], ["Br", "4a", 0.0473, 0.1273, 0.5246], ["Br", "4a", 0.1433, 0.3704, 0.4162], ["Br", "4a", 0.2522, 0.2961, 0.8948], ["Br", "4a", 0.2368, 0.1026, 0.3321], ["Br", "4a", 0.3003, 0.4116, 0.2461], ["Br", "4a", 0.3301, 0.1451, 0.7142], ["Br", "4a", 0.4546, 0.4039, 0.6556]], "relaxed_in": "r²SCAN+U+rVV10 (U = 2.5 eV on Fe)", "starting_structure": "a calculated one from the Alexandria database"}, "ground_state": {"method": "r²SCAN+U+rVV10", "program": "dft", "energy_above_hull_meV_per_atom": 97, "magnetic_order": "antiferromagnetic"}, "notes_on_the_results": {"notes": ["They are fitted to E = −Σ J e·e over pairs of unit vectors, so a positive J favours parallel spins. There are 16 couplings, out to 7.0 Å, which take in those of longer bonds. Of the couplings, 11 are too small to tell from none, and taken as none. The fit has no separate term for one bond within that reach, at 7.01 Å, so its coupling is either missing or taken in by others. The fit misses the energies by 0.78 meV per spin, where those energies span 38 meV per spin. With only 7 of the couplings it misses by 1.0, so the others may be standing in for something else, and the results are rough.", "All of one atom's couplings add up to: Fe1 +38.7, Fe2 +42.8, Fe3 +26.5 meV. In such a sum each counts as positive where it favours this order. In the model, parallel spins lie 37 meV per spin above this order, with the structure held.", "Cooled in UppASD, the model ends in another collinear order, 0.69 meV per spin below this order. That gain is 3.7% of the cooled state's energy. In that state the Fe1–Fe3 pairs at 6.03 Å that are parallel in this order have a mean cosine of −1.00. The gain is under twice what the fit misses its own energies by, so it doesn't show which state is really lower.", "In a classical Monte Carlo (UppASD) the cooled state orders at 27 K, against 148 K in mean field. Since that state isn't the collinear order that was calculated, neither of its temperatures is given as a value.", "With the same couplings, quantum spins that all had one S would have mean-field and Curie–Weiss temperatures (S + 1)/S times as large as these classical ones. But the model's moments differ in size, and if the real spins do too, no such factor holds.", "The remaining notes are on the crystal's structure and ground state.", "The crystal's relaxation moved far from the starting structure."]}, "run_times": {"this_property": ["r²SCAN+U+rVV10 single point, 22 runs (spin-polarised): from 14 s to 71 s (both of those: 26 atoms, 16 k-points) on 16 vCPUs, summing to 13 min.", "UppASD, classical Heisenberg Monte Carlo temperature scan with the model's ground state (6 spins and 10 couplings per cell, supercells of some thousands of spins): 29 s on 16 vCPUs (AMD EPYC).", "Together these used 3.7 vCPU-hours."]}}